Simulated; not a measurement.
{"formula": "La2CuCdAs2O2", "space_group": "P-4m2", "property": "optical response and colour of a metal", "method": {"name": "r²SCAN", "program": "dft", "known_error": "In our tests on 21 metals, its reflectance near 633 nm missed the measured one by 4 percentage points in the median, but by 19 to 28 in copper, TiN and AuAl₂, and in an earlier test by 38 in VN."}, "notes": ["The spectrum is that of independent particles, without local fields or spin–orbit coupling. The free electrons' damping isn't calculated, but taken as 0.1 eV. The transitions between bands are smeared by 0.1 eV, and their lifetimes, which would smooth peaks and dips, are left out.", "A reflectance is a flat surface's at normal incidence, and the colour is that of its mirror reflection in daylight. They and ε are means over polarisations. The film is free-standing and has that mean ε, and the sunlight is AM1.5G. The sphere is far smaller than the wavelength, and a value for a range is a mean over photon energy.", "r²SCAN misplaces the f levels of La, so the transitions from or to them are unreliable.", "The lowest plasmon is taken as the first energy at which ε₁ rises through zero with an ε₂ under 2, or under 5 if that zero is sharp. The strongest peak of energy loss can lie far higher.", "The remaining notes are on the crystal's structure and ground state.", "r²SCAN binds monovalent Cu in oxides too weakly against divalent Cu and the metal, by about 0.1 eV for each Cu atom in our test against measurement. So it makes Cu₂O unstable against CuO and Cu, though the real one is stable."], "structure": {"cell": {"a": 4.096, "c": 9.344}, "sites": [["La", "2g", 0, 0.5, 0.3699], ["Cu", "1a", 0, 0, 0], ["Cd", "1b", 0.5, 0.5, 0], ["As", "2g", 0, 0.5, 0.8232], ["O", "1c", 0.5, 0.5, 0.5], ["O", "1d", 0, 0, 0.5]], "relaxed_in": "r²SCAN", "starting_structure": "a calculated one from the Open Quantum Materials Database"}, "values": {"unscreened_plasma_energy_of_free_electrons_eV": 2.47, "least_unscreened_plasma_energy_over_polarisations_eV": 0.57, "polarisation_of_plasmon_and_onset": "across c", "lowest_plasmon_eV": 1.35, "interband_onset_eV": null, "width_of_clear_window_above_plasmon_eV": 0.92, "reflectance_percent": {"450 nm": 31, "550 nm": 24, "633 nm": 20, "650 nm": 20}, "permittivity_at_633_nm": {"ε1": 6.4, "ε2": 1.5}, "interband_ε2": {"0.5 eV": 14, "0.75 eV": 9.5, "1 eV": 4.4, "1.25 eV": 1.3, "1.5 eV": 1.1, "2 eV": 1.1, "3 eV": 4.1, "5 eV": 7.8}, "colour_CIELAB": {"L*": 56, "a*": -1, "b*": -11, "C*": 11}, "sunlight_absorbed_by_an_opaque_piece_percent": 67, "daylight_through_a_10_nm_film_percent": 78, "width_of_hyperbolic_range_eV": 0.51, "absorption_of_a_small_sphere_in_water_um2_per_um3": {"400 to 700 nm": 2.4, "700 to 1350 nm": 11}, "mean_interband_ε2_from_800_to_2500_nm": 5.3}, "ground_state": {"method": "r²SCAN", "program": "dft", "energy_above_hull_meV_per_atom": 36, "magnetic_order": "none"}, "notes_on_the_results": {"notes": ["The free electrons' plasma energy is 2.47 eV (3.0 across c and 0.6 along c). The plasmon is given for light polarised across c, where the crystal conducts best. With the transitions between bands, the lowest plasmon lies at 1.35 eV, where that polarisation's ε₁ rises through zero and ε₂, with the free electrons' part, is 0.46. By axis, the lowest plasmons are: 1.35 eV across c and none under 8 eV (a zero at 3.97 eV is too damped) along c.", "Up to 8 eV, the mean ε₂ of the transitions between bands has local peaks of 1.6 at 1.8 eV and 16 at 3.6 eV. For light polarised across c, the ε₂ of the transitions between bands is already over 1 at 0.3 eV, the lowest energy that is looked at, so no onset is given. But it falls under 1 higher up. Counting only energies below 5 eV, it stays there longest from 1.19 eV, and that stretch ends at 2.27 eV. It stays under 1 from the plasmon up to 2.27 eV, which is a clear window of 0.92 eV.", "At 633 nm, depending on the polarisation, it reflects 18% across c and 24% along c, a contrast of 6 points.", "Between 0.5 and 5 eV, a small sphere of it in water absorbs with its most prominent peak at 1.20 eV, where its cross-section for each volume is 61 μm² per μm³ and ε is −3.3 + 1.4i for the polarisation that absorbs most. The sphere's plasmon needs ε₁ near −3.5 and a small ε₂.", "From 0.81 eV to 1.32 eV the crystal is hyperbolic: ε₁ is negative for one polarisation and positive for another, and in both larger in size than ε₂. The loss matters least at 1.20 eV, where ε is −3.3 + 1.4i across c and 8.7 + 2.9i along c. Its lower end is set by the negative ε₁, and just beyond it ε is −12 + 12i across c. Its upper end is set by the negative ε₁, and just beyond it ε is −0.35 + 0.50i across c. The next widest such range is from 0.30 to 0.64 eV."]}, "run_times": {"this_property": ["r²SCAN single point with independent-particle optics (8 atoms, 384 k-points, 192-point k-mesh for the optics, 122 bands, k·p interpolation between the k-points): 2.3 min on 4 vCPUs (Intel Xeon)."]}}